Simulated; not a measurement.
{"formula": "IrBrF2", "space_group": "C2/m", "property": "one free layer's structure and bands, and the energy to peel it off the crystal", "method": {"name": "r²SCAN+rVV10, with HSE06 for the gap that is marked so", "program": "dft", "known_error": "In our tests its exfoliation energies lay within the wide scatter of measurements for three crystals and 35% under the one measurement for a fourth, the gaps of 11 monolayers were on average a fifth narrower than tunnelling spectra give on a substrate (which itself narrows them), and the ionisation energies of three dichalcogenides were within 0.15 eV of the usual values on a substrate, so that with the narrow gaps their affinities came out 0.4 to 0.6 eV too large, while wide-gap BN's ionisation energy was 1.5 eV too small. Those tests were all without HSE06."}, "notes": ["Here k is in the reciprocal vectors of the layer's cell.", "The layer's other figures leave out spin–orbit coupling.", "The shortest contact between the crystal's layers is F–F.", "The layer was relaxed with about 14 Å of vacuum between its images, keeping its symmetry, and wasn't tested for distortions or unstable vibrations. Its cell is converged to about 0.3% by its stress, with any steps made between relaxations in fixed cells.", "The space group and the ground state are the bulk crystal's, as are the sizes of the errors in the later notes, though their warnings about the method hold for the layer too.", "The remaining notes are on the crystal's structure and ground state.", "In our tests on compounds of Rh, Ir, Pd, Pt or Au with oxygen or a halogen, the gap in r²SCAN+rVV10 was typically 30 to 50% narrower than HSE06's, which may itself be too wide."], "caution": "Some of these results are doubtful; see the notes after them.", "values": {"exfoliation_energy_meV_per_Å2": 14.7, "exfoliation_energy_meV_per_atom": 52, "layer_band_gap_eV": 1.95, "layer_gap_is_direct": null, "layer_least_direct_gap_eV": 1.96, "layer_least_direct_gap_at": "a point near k = (0.27, 0.37)", "layer_band_gap_hse06_eV": 3.25, "layer_band_gap_with_spin_orbit_eV": 1.87, "layer_ionisation_energy_eV": 6.24, "layer_electron_affinity_eV": 4.29, "layer_magnetic_order": "none", "layer_thickness_between_outermost_nuclei_Å": 2.67, "layer_strain_when_freed_percent": {"least": -1.3, "greatest": -0.1}, "layer_spacing_in_the_crystal_Å": 4.9, "shortest_contact_between_layers_Å": 3.11}, "structure": {"free_layer": {"layer_group_in_its_standard_setting": "c2/m11", "cell": {"a": 5.333, "b": 5.868, "gamma": 117.03}, "columns": ["element", "x", "y", "height_Å"], "atoms": [["Ir", 0.1709, 0.3418, 0.0], ["Ir", 0.8291, 0.6582, 0.0], ["Br", 0.1807, 0.0, -1.333], ["Br", 0.8193, 0.0, 1.333], ["F", 0.4926, 0.631, -1.057], ["F", 0.8617, 0.369, -1.057], ["F", 0.1383, 0.631, 1.057], ["F", 0.5073, 0.369, 1.057]], "relaxed_in": "r²SCAN+rVV10"}, "bulk_crystal": {"cell": {"a": 5.404, "b": 10.463, "c": 4.961, "beta": 99.02}, "sites": [["Ir", "4g", 0, 0.1712, 0], ["Br", "4i", 0.2249, 0, 0.2615], ["F", "8j", 0.2112, 0.315, 0.2147]], "relaxed_in": "r²SCAN+rVV10", "starting_structure": "a calculated one, made by putting other elements into a structure from the Materials Project or the Crystallography Open Database and relaxing it with the learned potential PET-OMat"}}, "ground_state": {"method": "r²SCAN+rVV10", "program": "dft", "energy_above_hull_meV_per_atom": 57, "magnetic_order": "none"}, "notes_on_the_results": {"notes": ["The layer's gap comes out indirect, with its valence top at a point near k = (0.27, 0.37) and its conduction bottom at k = (0.5, 0), but by under 0.1 eV, too little for the method to settle.", "In HSE06, by the DFT code, at the same positions and without spin–orbit coupling, the layer's gap is 3.25 eV, direct or nearly so. The crystal's gap in HSE06 is 2.71 eV.", "In the DFT code's r²SCAN+rVV10, the layer's gap is 1.87 eV with spin–orbit coupling and 1.95 eV without."]}, "run_times": {"this_property": ["r²SCAN+rVV10 single point, 11 runs (8 atoms): from 7 s (25 k-points, cell with vacuum) to 21 s (150 k-points) on 4 vCPUs (Intel Xeon), summing to 2.4 min.", "r²SCAN+rVV10 relaxation in a fixed cell, 4 runs (8 atoms, 25 k-points, cell with vacuum): from 6 s (6 steps) to 9 s (5 steps) on 16 vCPUs (Intel Xeon), summing to 28 s.", "r²SCAN+rVV10 single point with band energies, 4 runs (8 atoms, cell with vacuum): from 8 s (24 k-points, bands at 50 k-points) to 18 s (25 k-points, bands at 50 k-points) on 16 vCPUs (Intel Xeon), summing to 50 s.", "HSE06 single point with band energies (8 atoms, 30 k-points, bands at 2 k-points): 15 s on 32 vCPUs (Intel Xeon).", "HSE06 single point with band energies (8 atoms, 135 k-points, bands at 5 k-points): 28 s on 16 vCPUs (Intel Xeon).", "r²SCAN+rVV10+SOC single point with band energies (8 atoms, 12 k-points, bands at 13 k-points, cell with vacuum): 9 s on 16 vCPUs (Intel Xeon).", "Together these used 48 vCPU-minutes."]}}